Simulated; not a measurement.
{"formula": "Ba2Zn2P2O", "space_group": "C2/m", "property": "lattice thermal conductivity", "of": {"temperature_K": 600}, "method": {"name": "the phonons' Boltzmann equation with three-phonon, four-phonon and isotope scattering, and wave-like tunnelling between branches, on forces from r²SCAN", "program": "The DFT code, phono3py 4.13 and FourPhonon 1.3, with our own scripts for the force constants", "known_error": "In our tests near 300 K, some in PBEsol, crystals that were too anharmonic for this method or had imaginary modes came out at 0.3 to 4 times the measured value."}, "notes": ["The crystal is taken as perfectly ordered, and any mixing of its elements on one kind of site, as in a solid solution, would usually lower the conductivity, and greatly if their masses differ widely.", "Wavevectors q are in the reciprocal axes of the conventional cell.", "The remaining notes are on the crystal's structure and ground state.", "The gap of an oxide of Zn, Cd, In or tetravalent Sn in r²SCAN is often half the real one."], "caution": "Some of these results are doubtful; see the notes after them.", "values": {"conductivity_W_per_m_K": null}, "structure": {"cell": {"a": 12.029, "b": 4.027, "c": 7.359, "beta": 122.38}, "sites": [["Ba", "4i", 0.4535, 0, 0.7087], ["Zn", "4i", 0.1951, 0, 0.0826], ["P", "4i", 0.1927, 0, 0.7348], ["O", "2a", 0, 0, 0]], "relaxed_in": "r²SCAN", "starting_structure": "a calculated one from the Open Quantum Materials Database"}, "ground_state": {"method": "r²SCAN", "program": "dft", "energy_above_hull_meV_per_atom": 15, "magnetic_order": "none"}, "notes_on_the_results": {"notes": ["The conductivity isn't settled, since in displacements as large as thermal motion's at 600 K the cubic forces are 30.7% of the harmonic ones, and we trust force constants of the lattice at rest only up to 30%. Its phonons' widths are on average 8.0% of their frequencies. The fitted force constants give no imaginary phonon.", "The solution itself came to 1.51 W/(m K), as a mean over directions. That and the figures below may be far off, and count as no values. In our tests, crystals that were too anharmonic mostly came out at 0.4 to 0.9 times their measured conductivities, but CuI at 4 times. The force constants were fitted to the forces in 206 randomly displaced supercells, with Born charges found by perturbation theory with r²SCAN.", "By direction, the solution came to 1.50 W/(m K) along a, 1.87 along b and 1.29 along c, and its principal values are 1.15, 1.50 and 1.87. The lowest lies 7° from the normal to a and b.", "The heat capacity is 1.89 MJ/(m³ K). In displacements as large as classical thermal motion's, the cubic forces are 31% of the harmonic ones. The strongest bonds set that figure, which says little of a loosely held atom. Over all the modes, most of which carry little heat, the phonons' widths are on average 8.0% of their frequencies. Four-phonon collisions make 13% of the scattering of those that carry the heat.", "Half of the heat is carried by phonons below 41 cm⁻¹, and nine tenths below 119, in a spectrum that reaches 443 and whose widest gap runs from 344 to 378. Half is carried by free paths of over 21 nm, in modes that hold 0.57% of the heat capacity. Half is carried by phonons that are faster than 2.3 km/s, and half by those that live longer than 6.9 ps. These medians follow whichever modes still carry the heat, so more scattering can raise them.", "By frequency, in steps of 20 cm⁻¹ from zero, the shares of the heat are 13, 36, 23, 11, 5, 3, 3, 2 and 0%, with 5% above 180. By branch, counted from the lowest at each wavevector, the first 6 carry 22, 29, 28, 3, 3 and 2%, and the other 15 together 12%.", "These are the 8 modes with the largest shares of the heat on this mesh of 1,530 wavevectors, each with its number of equivalent wavevectors, its frequency, speed and lifetime, and their joint share: branch 3 at q = (0, 1/17, 0), ×2, 25 cm⁻¹, 5.0 km/s, 35 ps, 3.7%; branch 2 at q = (0, 1/17, 1/9), ×4, 20 cm⁻¹, 2.8 km/s, 36 ps, 2.4%; branch 3 at q = (1/5, 1/17, −1/9), ×4, 33 cm⁻¹, 4.2 km/s, 15 ps, 2.4%; branch 3 at q = (1/5, 0, −1/9), ×2, 28 cm⁻¹, 4.6 km/s, 19 ps, 2.1%; branch 3 at q = (0, 0, 1/9), ×2, 24 cm⁻¹, 4.0 km/s, 26 ps, 2.1%; branch 1 at q = (0, 1/17, 1/9), ×4, 18 cm⁻¹, 2.3 km/s, 46 ps, 2.1%; branch 2 at q = (0, 0, 1/9), ×2, 16 cm⁻¹, 2.6 km/s, 57 ps, 2.1%; branch 3 at q = (1/5, 0, 0), ×2, 30 cm⁻¹, 4.5 km/s, 18 ps, 2.0%. The modes nearest Γ also stand for the longer waves that the mesh misses, so their shares, and those of the lowest frequencies, depend on the mesh.", "It would be 14% higher without four-phonon scattering, the same with one isotope of each element, and 1% lower by relaxation times, which treat every collision as resisting the flow. Tunnelling between modes gives 13% of it, or 0.20 W/(m K), which is left out of the shares of the heat above. Our own correction for the longest sound waves, which phono3py's mesh samples poorly, gives 12% of the conductivity. In grains of 100 nm, whose walls scatter every phonon, it is 1.18 W/(m K), or 78% as much. That includes 0.20 W/(m K) of tunnelling, which was calculated again with the walls' scattering added to the modes' widths. Of the heat in those grains, tunnelling aside, half is carried below 51 cm⁻¹ and nine tenths below 133, and the lowest three branches carry 73%. With tunnelling, the conductivity within such a grain is 1.16 W/(m K) along a, 1.51 along b and 0.98 along c. Tunnelling isn't calculated again for the mean values without four-phonon scattering and with one isotope of each element, but is held at 0.20 W/(m K).", "By the fitted force constants, the lowest optical mode at Γ is 61 cm⁻¹, moving the atoms mostly along b, with 100% of its kinetic energy on Ba; and the lowest mode of the waves that double the cell, at q = (0, 0, 1/2), is 42 cm⁻¹, moving the atoms mostly along b, with 70% of its kinetic energy on Ba and 21% on Zn. A mode can be low because its atoms are heavy, so these shares needn't show which atom is held most loosely.", "At 600 K its phonons are strongly damped. Heat then also shifts their frequencies, which is left out, and can change the value by a third or more.", "A separate calculation of its harmonic spectrum, by frozen waves, found no imaginary mode at its own wavevectors."]}, "run_times": {"this_property": ["Drawing of randomly displaced supercells: 2 s on 4 vCPUs (AMD EPYC).", "r²SCAN single point, 174 runs: from 9 s (21 atoms, 12 k-points) to 25 s (35 atoms, 9 k-points) on 4 vCPUs (AMD EPYC), summing to 50 min.", "r²SCAN single point, 36 runs: from 7 s (35 atoms, 12 k-points) to 15 s (35 atoms, 3×3×3 k-mesh) on 16 vCPUs (AMD EPYC), summing to 5.9 min.", "r²SCAN DFPT permittivity and Born charges with their ground state (7 atoms, 144 k-points, 540-point k-mesh for the density and further k-points of its own for the field's response): 48 s on 16 vCPUs (AMD EPYC).", "phono3py and FourPhonon, phonon Boltzmann transport with three-phonon scattering and randomly sampled four-phonon processes, after a fit of force constants to given forces (7 atoms, 1,530 three-phonon q-points): 5.2 min on 16 vCPUs (AMD EPYC).", "Together these used 6.5 vCPU-hours."]}}